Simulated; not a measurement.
{"formula": "ZrVO4", "space_group": "Cmmm", "property": "refractive index and optical absorption", "method": {"name": "r²SCAN+U by independent particles, moved to HSE06's gap, without excitons, local fields, phonons or spin–orbit coupling", "program": "dft", "known_error": "We have no test on magnets, and in our tests on 54 other crystals with direct gaps over 1.2 eV, it missed the refractive index measured below the gap by 3% on average."}, "notes": ["The onsets share the error of HSE06's gap. In our tests on seven magnetic oxides of Ti or V, HSE06's gap was 0.9 to 2.2 eV wider than the measured one.", "The remaining notes are on the crystal's structure and ground state.", "r²SCAN+U can choose the wrong magnetic order, or give one to a crystal that really has none.", "A U can give moments to a compound with one d electron that really has none, as it does the metal SrVO₃, and VO₂, whose ions really pair."], "caution": "Some of these results are doubtful; see the notes after them.", "values": {"refractive_index_at_long_wavelengths": 2.31, "electronic_permittivity": 5.31, "refractive_index_at_589_nm": 2.4, "refractive_index_at_589_nm_by_polarisation": {"along a": 2.44, "along b": 2.29, "along c": 2.48}, "birefringence_at_long_wavelengths": 0.165, "birefringence_at_589_nm": 0.193, "abbe_number": 17, "onset_of_direct_absorption_at_1_per_μm_eV": 3.72, "onset_above_band_gap_eV": 1.16, "onset_of_direct_absorption_at_10_per_μm_eV": 4.11, "direct_absorption_at_589_nm_per_μm": 0, "efficiency_of_an_ideal_solar_cell_0.5_μm_thick_by_direct_absorption_percent": 2.6}, "structure": {"cell": {"a": 6.51, "b": 6.636, "c": 3.149}, "sites": [["Zr", "2a", 0, 0, 0], ["V", "2c", 0.5, 0, 0.5], ["O", "4h", 0.2104, 0, 0.5], ["O", "4i", 0, 0.3149, 0]], "relaxed_in": "r²SCAN+U (U = 1 eV on V)", "starting_structure": "a calculated one from the Alexandria database"}, "ground_state": {"method": "r²SCAN+U", "program": "dft", "energy_above_hull_meV_per_atom": 100, "magnetic_order": "antiferromagnetic", "kind_of_order_is_decided_in_this_method": false}, "notes_on_the_results": {"notes": ["Every transition is moved up by 1.58 eV, which makes the least direct gap 2.82 eV, as in HSE06. The band gap in HSE06 is 2.56 eV, and without phonons nothing is absorbed between the two.", "The transition across r²SCAN+U's least direct gap is forbidden or nearly so: its Kane energy 2|p|²/m is under 0.01 eV. The first transition at that point whose mean Kane energy is 1 eV or more lies 2.83 eV higher.", "Direct absorption that is under 1 per μm, but can still matter in a thick piece, begins at the least direct gap of 2.82 eV.", "Some polarisation reaches 1 per μm at 2.89 eV, and each has done so by 3.64 eV. But they don't all reach it at once until 3.96 eV. By axis, it is first reached at 2.89 eV along a, 3.14 eV along b and 3.63 eV along c.", "Up to 10 eV, the mean ε₂, smoothed by 0.1 eV, has peaks of 6.1 at 4.5 eV, 5.6 at 5.5 eV and 6.9 at 7.8 eV.", "Sunlight (AM1.5G) offers 5.5 mA/cm² above the band gap of 2.56 eV, of which a film 500 nm thick on a mirror, with no reflection at its front, absorbs 1.3 by direct transitions. With only the radiative loss of a perfect absorber with that gap, a film's efficiency would be 2.6%. That is as uncertain as the absorption near the edge.", "The shift exceeds the gap that it corrects, so the strength of the absorption near the edge is uncertain. Where that absorption is strong, the index is uncertain too, even at long wavelengths. In a magnet one shift for all transitions is crude, and those within an ion's own shell, which colour many such crystals, are missing.", "The remaining notes are on the crystal's structure and ground state.", "Another structure of this formula, one from Alexandria in space group P2/c, lies 94 meV per atom below the crystal.", "The magnetic order is undecided, since the lowest states are too close to rank with confidence.", "The gap depends on the order: in r²SCAN+U and on the same k-points, another state, with a net moment of 1.0 μB per formula unit, has a gap that is 0.12 eV narrower."]}, "run_times": {"this_property": ["HSE06 single point with band energies (24 atoms, 30 k-points, bands at 6 k-points, spin-polarised): 56 s on 16 vCPUs (AMD EPYC).", "r²SCAN+U single point with independent-particle optics (24 atoms, 128 k-points, 64-point k-mesh for the optics, 201 bands, k·p interpolation between the k-points, spin-polarised): 1.7 min on 16 vCPUs (AMD EPYC).", "r²SCAN+U single point with independent-particle optics (24 atoms, 128 k-points, 1 k-point for the optics, 70 empty bands, spin-polarised): 27 s on 16 vCPUs (AMD EPYC).", "Together these used 49 vCPU-minutes."]}}